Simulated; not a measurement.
{"formula": "NaMgIrH6", "space_group": "P-43m", "property": "electric field gradients and quadrupole couplings", "method": {"name": "r²SCAN", "program": "dft", "known_error": "These runs use's own PAW data, which differ from the ground state's."}, "notes": ["The gradients are for atoms at rest. Vzz is the tensor's principal value of largest size. A coupling is the size of eQVzz/h, for the isotope's tabulated quadrupole moment Q (Stone, IAEA, INDC(NDS)-0833, 2021). A site's number counts its element's sites in the structure's order.", "Spin–orbit coupling is left out, which can move the gradients at and beside Ir. In our tests it moved some heavy elements' by next to nothing, and Bi's in Bi₂Se₃ by over half.", "Our tests had no ²H.", "The remaining notes are on the crystal's structure and ground state.", "The gap in r²SCAN is typically 20 to 30% too narrow, by our tests.", "With spin–orbit coupling a gap in r²SCAN is usually too narrow, so it needn't be nearer the real one than the gap without."], "values": {"sites": {"Na1": {"Vzz_1e21_V_per_m2": 0.0}, "Na2": {"Vzz_1e21_V_per_m2": 0.096, "asymmetry": 0.0, "isotope": "23Na", "quadrupole_coupling_size_MHz": 0.24, "highest_NQR_line_MHz": 0.12}, "Mg1": {"Vzz_1e21_V_per_m2": 0.0}, "Mg2": {"Vzz_1e21_V_per_m2": 0.01, "asymmetry": 0.0, "isotope": "25Mg", "quadrupole_coupling_size_MHz": 0.048, "highest_NQR_line_MHz": 0.014}, "Ir": {"Vzz_1e21_V_per_m2": -2.8, "asymmetry": 0.0, "Vzz_axis": "along ⟨111⟩", "isotope": "191Ir", "quadrupole_coupling_size_MHz": 55.2, "highest_NQR_line_MHz": 27.6}, "H1": {"Vzz_1e21_V_per_m2": 1.24, "asymmetry": 0.0, "isotope": "2H", "quadrupole_coupling_size_MHz": 0.086, "highest_NQR_line_MHz": 0.064}, "H2": {"Vzz_1e21_V_per_m2": 1.15, "asymmetry": 0.03, "isotope": "2H", "quadrupole_coupling_size_MHz": 0.08, "highest_NQR_line_MHz": 0.06}}}, "structure": {"cell": {"a": 6.877}, "sites": [["Na", "1a", 0, 0, 0], ["Na", "3d", 0.5, 0, 0], ["Mg", "1b", 0.5, 0.5, 0.5], ["Mg", "3c", 0, 0.5, 0.5], ["Ir", "4e", 0.2673, 0.2673, 0.2673], ["H", "12i", 0.2594, 0.2594, 0.5063], ["H", "12i", 0.2637, 0.2637, 0.0252]], "relaxed_in": "r²SCAN", "starting_structure": "a guess, made by putting other elements into another crystal's structure, and relaxing or resizing it with learned potentials"}, "ground_state": {"method": "r²SCAN", "program": "dft", "energy_above_hull_meV_per_atom": 0, "magnetic_order": "none"}, "notes_on_the_results": {"notes": ["Among the atoms of Ir, Vzz lies along 4 different directions.", "By Löwdin's projections in the DFT code, Ir's d orbitals hold 8.19 electrons, and dxy + dx²−y² − (dxz + dyz)/2 − dz² is −0.03, with z along the axis of Vzz. These counts move charge from anions to cations, so they compare only between sites with like neighbours, and to about 0.03 electron. A positive imbalance makes Vzz more positive, but uneven p orbitals, which aren't counted, often outweigh it.", "The gradient at Ir is less sure than the known error says."]}, "run_times": {"this_property": ["r²SCAN single point with electric field gradients (36 atoms, 128 k-points): 9 s on 4 vCPUs (AMD EPYC).", "r²SCAN single point (36 atoms, 128 k-points): 15 s on 4 vCPUs (AMD EPYC).", "Together these used 96 vCPU-seconds."]}}